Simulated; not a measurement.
{"formula": "Y6TaO12", "space_group": "R-3", "property": "infrared spectrum", "method": {"name": "r²SCAN, from the harmonic vibrations at Γ and the Born charges, with those charges from Berry phases, and with the electronic permittivity in PBEsol", "program": "dft", "known_error": "In our tests of r²SCAN on 200 measured infrared and Raman lines of 41 crystals, half of the frequencies were within 1.6% and nine in ten within 7%, soft ones worst, but no intensity was compared with a measurement; none of those tests was on a magnet."}, "notes": ["By symmetry, the optical modes are 9Ag + 9Eg, seen in Raman spectra alone; and 9Au + 9Eu, seen in infrared spectra alone.", "Only a few kinds of bond are examined in naming a mode's motion, so it may also stretch others.", "The magnetic order has less symmetry than the atoms, and the modes are averaged over its domains, so any splitting that it causes is left out.", "The lines are at their harmonic, transverse frequencies. Stability away from Γ wasn't calculated. Intensities are areas, averaged over directions and for a mole of the formula as it's written. A relative one has the largest as 100, and is null where symmetry forbids the line. Brackets give the direction of the field that is absorbed. Only the main shares of the kinetic energy are given.", "The values leave out spin–orbit coupling.", "The remaining notes are on the crystal's structure and ground state.", "Where the moments lie on non-metals, the gap in r²SCAN can be far narrower than a hybrid functional's.", "r²SCAN can choose the wrong magnetic order, or give one to a crystal that really has none."], "caution": "Some of these results are doubtful; see the notes after them.", "structure": {"cell": {"a": 9.79, "c": 9.299}, "sites": [["Y", "18f", 0.0513, 0.2607, 0.6499], ["Ta", "3a", 0, 0, 0], ["O", "18f", 0.04, 0.2255, 0.3996], ["O", "18f", 0.0403, 0.1919, 0.8891]], "relaxed_in": "r²SCAN", "starting_structure": "a calculated one from the Alexandria database"}, "values": {"infrared_active_lines": 18, "strongest_line_cm-1": 317, "its_intensity_km_per_mol": 5950, "total_intensity_km_per_mol": 17783, "highest_polar_longitudinal_frequency_cm-1": 584, "lines": [{"frequency_cm-1": 130, "symmetry": "Eg", "relative_intensity": null, "raman_active": true, "kinetic_energy": "Y 92%"}, {"frequency_cm-1": 131, "symmetry": "Au (∥ c)", "relative_intensity": 0, "raman_active": false, "kinetic_energy": "Y 70%, Ta 27%"}, {"frequency_cm-1": 138, "symmetry": "Eu (⊥ c)", "relative_intensity": 2, "raman_active": false, "kinetic_energy": "Y 55%, Ta 38%"}, {"frequency_cm-1": 155, "symmetry": "Ag", "relative_intensity": null, "raman_active": true, "kinetic_energy": "Y 94%"}, {"frequency_cm-1": 165, "symmetry": "Ag", "relative_intensity": null, "raman_active": true, "kinetic_energy": "Y 96%"}, {"frequency_cm-1": 167, "symmetry": "Au (∥ c)", "relative_intensity": 0, "raman_active": false, "kinetic_energy": "Y 48%, Ta 46%"}, {"frequency_cm-1": 176, "symmetry": "Eu (⊥ c)", "relative_intensity": 5, "raman_active": false, "kinetic_energy": "Y 63%, O 26%"}, {"frequency_cm-1": 187, "symmetry": "Eg", "relative_intensity": null, "raman_active": true, "kinetic_energy": "Y 94%"}, {"frequency_cm-1": 197, "symmetry": "Eu (⊥ c)", "relative_intensity": 23, "raman_active": false, "kinetic_energy": "Y 68%, O 32%"}, {"frequency_cm-1": 213, "symmetry": "Ag", "relative_intensity": null, "raman_active": true, "kinetic_energy": "Y 76%, O 24%"}, {"frequency_cm-1": 233, "symmetry": "Au (∥ c)", "relative_intensity": 2, "raman_active": false, "kinetic_energy": "Y 84%, O 16%"}, {"frequency_cm-1": 235, "symmetry": "Eg", "relative_intensity": null, "raman_active": true, "kinetic_energy": "O 51%, Y 49%"}, {"frequency_cm-1": 259, "symmetry": "Eu (⊥ c)", "relative_intensity": 3, "raman_active": false, "kinetic_energy": "O 60%, Y 25%"}, {"frequency_cm-1": 279, "symmetry": "Eg", "relative_intensity": null, "raman_active": true, "kinetic_energy": "O 52%, Y 48%"}, {"frequency_cm-1": 280, "symmetry": "Au (∥ c)", "relative_intensity": 39, "raman_active": false, "kinetic_energy": "O 79%, Y 21%"}, {"frequency_cm-1": 294, "symmetry": "Ag", "relative_intensity": null, "raman_active": true, "kinetic_energy": "O 73%, Y 27%"}, {"frequency_cm-1": 317, "symmetry": "Eu (⊥ c)", "relative_intensity": 100, "raman_active": false, "kinetic_energy": "O 75%"}, {"frequency_cm-1": 323, "symmetry": "Au (∥ c)", "relative_intensity": 21, "raman_active": false, "kinetic_energy": "O 94%"}, {"frequency_cm-1": 336, "symmetry": "Eg", "relative_intensity": null, "raman_active": true, "kinetic_energy": "O 91%"}, {"frequency_cm-1": 344, "symmetry": "Eu (⊥ c)", "relative_intensity": 31, "raman_active": false, "kinetic_energy": "O 92%"}, {"frequency_cm-1": 352, "symmetry": "Ag", "relative_intensity": null, "raman_active": true, "kinetic_energy": "O 100%"}, {"frequency_cm-1": 371, "symmetry": "Au (∥ c)", "relative_intensity": 15, "raman_active": false, "kinetic_energy": "O 94%"}, {"frequency_cm-1": 378, "symmetry": "Eg", "relative_intensity": null, "raman_active": true, "kinetic_energy": "O 94%"}, {"frequency_cm-1": 386, "symmetry": "Au (∥ c)", "relative_intensity": 0, "raman_active": false, "kinetic_energy": "O 91%"}, {"frequency_cm-1": 394, "symmetry": "Eu (⊥ c)", "relative_intensity": 25, "raman_active": false, "kinetic_energy": "O 90%"}, {"frequency_cm-1": 402, "symmetry": "Ag", "relative_intensity": null, "raman_active": true, "kinetic_energy": "O 99%"}, {"frequency_cm-1": 437, "symmetry": "Eg", "relative_intensity": null, "raman_active": true, "kinetic_energy": "O 98%"}, {"frequency_cm-1": 438, "symmetry": "Ag", "relative_intensity": null, "raman_active": true, "kinetic_energy": "O 98%"}, {"frequency_cm-1": 460, "symmetry": "Au (∥ c)", "relative_intensity": 6, "raman_active": false, "kinetic_energy": "O 99%"}, {"frequency_cm-1": 486, "symmetry": "Ag", "relative_intensity": null, "raman_active": true, "kinetic_energy": "O 96%"}, {"frequency_cm-1": 501, "symmetry": "Eu (⊥ c)", "relative_intensity": 2, "raman_active": false, "kinetic_energy": "O 98%"}, {"frequency_cm-1": 537, "symmetry": "Eg", "relative_intensity": null, "raman_active": true, "kinetic_energy": "O 99%"}, {"frequency_cm-1": 540, "symmetry": "Au (∥ c)", "relative_intensity": 7, "raman_active": false, "kinetic_energy": "O 98%"}, {"frequency_cm-1": 565, "symmetry": "Eu (⊥ c)", "relative_intensity": 16, "raman_active": false, "kinetic_energy": "O 99%"}, {"frequency_cm-1": 620, "symmetry": "Eg", "relative_intensity": null, "raman_active": true, "kinetic_energy": "O 99%", "motion": "stretches Ta–O"}, {"frequency_cm-1": 766, "symmetry": "Ag", "relative_intensity": null, "raman_active": true, "kinetic_energy": "O 100%", "motion": "stretches Ta–O"}]}, "ground_state": {"method": "r²SCAN", "program": "dft", "energy_above_hull_meV_per_atom": 20, "magnetic_order": "antiferromagnetic"}, "notes_on_the_results": {"notes": ["HSE06 gave no electronic permittivity. The response to a field didn't converge with the k-points of our usual mesh, and no finer one was run. So PBEsol stood in for HSE06. In our tests PBEsol+U's value was 8 to 34% above HSE06's in seven magnets, and 81% in one with a narrow gap, so it doesn't compare well with another crystal's in HSE06.", "The Born charges, as means over directions and each element's atoms, are 3.78 for Y, 6.50 for Ta and −2.43 for O. A line's dipole needn't follow from the mean Born charges, since their principal values run from 3.02 to 4.66 for Y and from −3.80 to −1.80 for O.", "The remaining notes are on the crystal's structure and ground state.", "In its magnetic order, a distortion strains the crystal by up to 2.1% and shifts atoms by up to 0.08 Å, which is averaged out in the structure that is given."]}, "run_times": {"this_property": ["r²SCAN finite-difference Γ-point phonons with their ground state (38 atoms, 100 k-points, spin-polarised): 2.5 h on 16 vCPUs (AMD EPYC).", "r²SCAN single point with Berry-phase polarisation, 58 runs (38 atoms, 108 k-points, spin-polarised): 7.1 to 20 min each on 16 vCPUs, summing to 9.0 h.", "HSE06 single point (38 atoms, 18 k-points, spin-polarised): 16 min on 16 vCPUs (AMD EPYC).", "HSE06 DFPT permittivity and Born charges with their ground state (38 atoms, 18 k-points, spin-polarised): 59 min on 32 vCPUs (AMD EPYC).", "PBEsol single point, 2 runs (38 atoms, spin-polarised): 30 s (24 k-points) and 41 s (100 k-points) on 16 vCPUs.", "PBEsol single point with band energies, 3 runs (38 atoms, 100 k-points, spin-polarised): from 46 s (bands at 15 k-points) to 2.2 min (bands at 144 k-points) on 16 vCPUs (AMD EPYC), summing to 4.6 min.", "PBEsol DFPT permittivity and Born charges with their ground state (38 atoms, 100 k-points, 400-point k-mesh for the field's response in a reduced basis, spin-polarised): 24 min on 32 vCPUs (Intel Xeon).", "Together these used 233 vCPU-hours."]}}